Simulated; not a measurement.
{"formula": "Fe7Co", "space_group": "Immm", "property": "magnetic ground state among collinear orders", "method": {"name": "r²SCAN", "program": "dft", "known_error": "On metals of V to Ni other than oxides and halides in our tests, it told rightly whether a magnet has a net moment or is an antiferromagnet in 82 of 96, made strong magnets' net moments 14% too large on average, and gave moments to 13 of 22 that have no magnetic order. Its competing phases and elements may have used one too. Put on one zero, their energies agreed within 0.13 meV per atom in nine of ten, but about one magnetic run in fifty ended in another state."}, "notes": ["The moments are spins alone, and a site's is that within a sphere whose radius is about 0.4 of its atom's shortest bond.", "A label such as Fe1 counts that element's sites, in the structure's order.", "Moments that are too large can reverse the polarisation's sign, as they do in iron.", "r²SCAN puts the magnetic metals Cr, Fe and Co too low in energy beside many of their compounds, so one that has been made can seem unstable, most of all where that element is among its competing phases.", "In our tests r²SCAN made most magnetic metals' net moments too large, a few by over half. A weak moment can be several times too large, and even a large one may not be real."], "caution": "Some of these results are doubtful; see the notes after them.", "structure": {"cell": {"a": 2.846, "b": 4.043, "c": 16.128}, "sites": [["Fe", "2a", 0, 0, 0], ["Fe", "4i", 0, 0, 0.2501], ["Fe", "4j", 0.5, 0, 0.1258], ["Fe", "4j", 0.5, 0, 0.3768], ["Co", "2c", 0.5, 0.5, 0]], "relaxed_in": "r²SCAN", "starting_structure": "a calculated one from the Alexandria database"}, "values": {"magnetic_order": "ferromagnetic", "kind_of_order_is_decided_in_this_method": true, "net_moment_μB_per_formula_unit": 20.28, "magnetisation_T": 2.55, "site_moments_μB": {"Fe1": 2.9, "Fe2": 2.77, "Fe3": 2.73, "Fe4": 2.83, "Co": 1.91}, "spin_polarisation_at_fermi_level_percent": -57, "list_of_orders": [{"order": "parallel spins", "energy_meV_per_magnetic_atom": 0}, {"order": "spins opposed in none of the Co–Fe4 pairs at 2.44 Å, none of the Fe2–Fe3 pairs at 2.46 Å, none of the Co–Fe1 pairs at 2.47 Å and all of the Fe2–Fe2 pairs at 2.47 Å", "energy_meV_per_magnetic_atom": 163}, {"order": "spins opposed in none of the Co–Fe4 pairs at 2.44 Å, all of the Fe2–Fe3 pairs at 2.46 Å, none of the Co–Fe1 pairs at 2.47 Å and all of the Fe2–Fe2 pairs at 2.47 Å", "energy_meV_per_magnetic_atom": 169}, {"order": "spins opposed in all of the Co–Fe4 pairs at 2.44 Å, none of the Fe2–Fe3 pairs at 2.46 Å, none of the Co–Fe1 pairs at 2.47 Å and none of the Fe2–Fe2 pairs at 2.47 Å (1.4 μB on Co)", "energy_meV_per_magnetic_atom": 217}]}, "ground_state": {"method": "r²SCAN", "program": "dft", "energy_above_hull_meV_per_atom": 3}, "notes_on_the_results": {"notes": ["By their coarse meshes of k-points, the list's energies can be several meV off.", "The polarisation is averaged over about 0.1 eV, and is negative since it favours the minority spin.", "This is the lowest state found from 42 collinear starts. The list's distances and energies, per Fe or Co atom, are from rougher runs with fewer k-points, on the structure relaxed from parallel spins. With the two compared states relaxed and with the full k-points, the best other state lies 162 meV per Fe or Co atom higher. The list leaves out further states, from +181 up."]}}